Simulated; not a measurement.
{"formula": "FeRhIr", "space_group": "P3m1", "property": "Bader charges", "method": {"name": "r²SCAN, with Bader's analysis of the density", "program": "our DFT code", "known_error": "In our tests on over 100 crystals, our DFT code's and VASP's mean charges of an element differed by 0.01 e in the median, and by about 0.3 e at most, in perchlorates, where our DFT code's match a calculation with all the electrons."}, "notes": ["A Bader charge is not an oxidation state: in a salt it's usually smaller, and in an alloy it also counts how the atoms share the space.", "Our own script averages the atoms' charges, and gives any maximum of the density on a bond between two like atoms of a non-metal or metalloid to those atoms.", "Electrons between the atoms, as in an electride, count as an atom's unless the density has a maximum there.", "The values leave out spin–orbit coupling.", "The remaining notes are on the crystal's structure and ground state.", "r²SCAN puts the magnetic metals Cr, Fe and Co too low in energy beside many of their compounds, so one that has been made can seem unstable, most of all where that element is among its competing phases.", "r²SCAN can give a metal moments that are too large, or that the real one lacks, and can choose the wrong order."], "structure": {"cell": {"a": 2.695, "c": 6.45}, "sites": [["Fe", "1a", 0, 0, 0], ["Rh", "1b", "1/3", "2/3", 0.3213], ["Ir", "1c", "2/3", "1/3", 0.6776]], "relaxed_in": "r²SCAN", "starting_structure": "a calculated one from the Alexandria database"}, "values": {"mean_charges_e": {"Fe": 0.57, "Rh": -0.22, "Ir": -0.36}, "mean_basin_volumes_Å3": {"Fe": 10.4, "Rh": 14.5, "Ir": 15.7}}, "ground_state": {"method": "r²SCAN", "program": "our DFT code", "energy_above_hull_meV_per_atom": 108, "magnetic_order": "antiferromagnetic"}, "run_times": {"this_property": ["Our DFT code, r²SCAN single point with Bader charges (6 atoms, 1,296 k-points, spin-polarised): 83 s on 4 vCPUs (Intel Xeon)."]}}